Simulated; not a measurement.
{"formula": "Rb4H3Cl", "space_group": "Cmmm", "property": "Bader charges", "method": {"name": "r²SCAN+rVV10, with Bader's analysis of the density", "program": "our DFT code", "known_error": "In our tests on over 100 crystals, our DFT code's and VASP's mean charges of an element differed by 0.01 e in the median, and by about 0.3 e at most, in perchlorates, where our DFT code's match a calculation with all the electrons."}, "notes": ["A Bader charge is not an oxidation state: in a salt it's usually smaller, and in an alloy it also counts how the atoms share the space.", "Our own script averages the atoms' charges, and gives any maximum of the density on a bond between two like atoms of a non-metal or metalloid to those atoms.", "The remaining notes are on the crystal's structure and ground state.", "The gap in r²SCAN+rVV10 is typically 20 to 30% too narrow, by our tests."], "structure": {"cell": {"a": 8.709, "b": 12.31, "c": 4.34}, "sites": [["Rb", "4g", 0.2683, 0, 0], ["Rb", "4j", 0, 0.2586, 0.5], ["H", "2c", 0.5, 0, 0.5], ["H", "4e", 0.25, 0.25, 0], ["Cl", "2d", 0, 0, 0.5]], "relaxed_in": "r²SCAN+rVV10", "starting_structure": "a calculated one from the Alexandria database"}, "values": {"mean_charges_e": {"Rb": 0.79, "H": -0.78, "Cl": -0.85}, "mean_basin_volumes_Å3": {"Rb": 31.5, "H": 22.8, "Cl": 37.7}}, "ground_state": {"method": "r²SCAN+rVV10", "program": "our DFT code", "energy_above_hull_meV_per_atom": 15, "magnetic_order": "none"}, "run_times": {"this_property": ["Our DFT code, r²SCAN+rVV10 single point with Bader charges (8 atoms, 180 k-points): 20 s on 4 vCPUs (Intel Xeon)."]}}